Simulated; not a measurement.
{"formula": "NdPS", "space_group": "Pnma", "property": "lattice thermal conductivity", "of": {"temperature_K": 600}, "method": {"name": "the phonons' Boltzmann equation with three-phonon, four-phonon and isotope scattering, and wave-like tunnelling between branches, on forces from r²SCAN", "program": "Our DFT code, phono3py 4.13 and FourPhonon 1.3, with our own scripts for the force constants", "known_error": "In our test of r²SCAN near 300 K on 44 crystals that are bonded in three dimensions, it lay typically 13% above single crystals' measured values and 50% above polycrystals', and one in ten was off by a factor of 2."}, "notes": ["The crystal is taken as perfectly ordered, and any mixing of its elements on one kind of site, as in a solid solution, would usually lower the conductivity, and greatly if their masses differ widely.", "The conductivity is a mean over directions, for the perfect lattice as it is at 0 K, whether or not that survives to this temperature.", "The force constants were fitted to the forces in 58 randomly displaced supercells, with Born charges found by perturbation theory in our DFT code with r²SCAN.", "The strongest bonds set the cubic forces' share, which says little of a loosely held atom.", "The carriers' medians are weighted by the heat that each mode carries, and that of the free path needn't be the product of the other two. These medians follow whichever modes still carry the heat, so more scattering can raise them.", "The carriers' speed along a direction is only its part that way, and the figures that name no direction are of the mean.", "Branches are counted from the lowest at each wavevector.", "The phonons' mesh has 243 wavevectors, and a listed mode's share of the heat is that of all its equivalent wavevectors together. The modes nearest Γ also stand for the longer waves that the mesh misses, so their shares, and those of the lowest frequencies, depend on the mesh.", "Tunnelling between branches is in the conductivity, and is left out of the shares of the heat and of the medians.", "The 4f levels of Nd, which scatter phonons and hold heat in a real crystal, are left out.", "An element's sites are numbered in the order in which the structure lists them.", "Wavevectors q are in the reciprocal axes of the conventional cell.", "Our tests of these vibrations against measurement had no crystal with a partly filled 4f shell in the core.", "The remaining notes are on the crystal's structure and ground state.", "Nd is calculated as trivalent, with its 4f electrons held in the core, so their moment and levels are left out. Its PAW file is pslibrary's, regenerated with an added f projector that was set by agreement with VASP."], "caution": "The crystal's structure or ground state is in some doubt; see the notes after the results.", "values": {"conductivity_W_per_m_K": 2.9, "conductivity_by_axis_W_per_m_K": {"a": 3.0, "b": 4.0, "c": 1.7}, "isotopically_pure_conductivity_W_per_m_K": 2.9, "conductivity_in_100_nm_grains_W_per_m_K": 2.3, "conductivity_by_axis_within_one_100_nm_grain_W_per_m_K": {"a": 2.4, "b": 3.2, "c": 1.2}, "frequency_below_which_heat_is_carried_in_100_nm_grains_cm-1": {"50%": 72, "90%": 151}, "percent_of_heat_by_the_lowest_three_branches_in_100_nm_grains": 41, "lattice_thermal_diffusivity_mm2_per_s": 1.6, "isochoric_heat_capacity_MJ_per_m3_K": 1.83, "heat_carriers": {"median_free_path_nm": 18, "median_speed_km_per_s": 2.6, "median_lifetime_ps": 6.4, "percent_of_heat_capacity_that_carries_half_the_heat": 1.5}, "heat_carriers_along_the_best_direction": {"median_speed_km_per_s": 2.0, "median_lifetime_ps": 5.6, "percent_of_heat_capacity_that_carries_half_the_heat": 1.4}, "heat_carriers_along_the_worst_direction": {"median_speed_km_per_s": 1.9, "median_lifetime_ps": 9.7, "percent_of_heat_capacity_that_carries_half_the_heat": 0.29}, "frequency_below_which_heat_is_carried_cm-1": {"50%": 63, "90%": 142}, "percent_of_heat_by_frequency_cm-1": {"0 to 25": 10, "25 to 50": 29, "50 to 75": 23, "75 to 100": 16, "100 to 125": 7, "125 to 150": 7, "150 to 175": 2, "175 to 200": 1, "200 to 225": 1, "over 225": 4}, "percent_of_heat_by_branch": {"1": 19, "2": 18, "3": 11, "4": 5, "5": 8, "6": 5, "7 to 72": 34}, "modes_that_carry_the_most_heat": [{"branch": 5, "at": "q = (1/9, 1/9, 1/3)", "equivalent_wavevectors": 8, "frequency_cm-1": 57, "speed_km_per_s": 4.6, "lifetime_ps": 9.4, "percent_of_heat": 2.7}, {"branch": 3, "at": "q = (1/9, 1/9, 0)", "equivalent_wavevectors": 4, "frequency_cm-1": 49, "speed_km_per_s": 5.0, "lifetime_ps": 12, "percent_of_heat": 2.3}, {"branch": 2, "at": "q = (0, 1/9, 0)", "equivalent_wavevectors": 2, "frequency_cm-1": 20, "speed_km_per_s": 2.9, "lifetime_ps": 56, "percent_of_heat": 2.2}, {"branch": 2, "at": "q = (1/9, 0, 0)", "equivalent_wavevectors": 2, "frequency_cm-1": 19, "speed_km_per_s": 2.8, "lifetime_ps": 61, "percent_of_heat": 2.2}, {"branch": 1, "at": "q = (1/9, 1/9, 1/3)", "equivalent_wavevectors": 8, "frequency_cm-1": 34, "speed_km_per_s": 2.9, "lifetime_ps": 19, "percent_of_heat": 2.1}, {"branch": 2, "at": "q = (0, 1/9, 1/3)", "equivalent_wavevectors": 4, "frequency_cm-1": 32, "speed_km_per_s": 3.3, "lifetime_ps": 22, "percent_of_heat": 1.8}, {"branch": 5, "at": "q = (0, 1/9, 1/3)", "equivalent_wavevectors": 4, "frequency_cm-1": 48, "speed_km_per_s": 4.8, "lifetime_ps": 9.7, "percent_of_heat": 1.8}, {"branch": 1, "at": "q = (1/9, 0, 1/3)", "equivalent_wavevectors": 4, "frequency_cm-1": 26, "speed_km_per_s": 2.8, "lifetime_ps": 28, "percent_of_heat": 1.6}], "heat_capacity_weighted_anharmonic_linewidth_percent_of_frequency": 2.3, "cubic_forces_at_classical_thermal_displacements_percent_of_harmonic": 23, "four_phonon_percent_of_heat_carrying_phonons_scattering": 8, "tunnelling_percent_of_conductivity": 7}, "structure": {"cell": {"a": 5.586, "b": 5.517, "c": 17.196}, "sites": [["Nd", "4c", 0.0164, 0.25, 0.148], ["Nd", "4c", 0.483, 0.25, 0.8626], ["P", "8d", 0.1949, 0.5451, 0.9972], ["S", "4c", 0.0124, 0.25, 0.3175], ["S", "4c", 0.4844, 0.25, 0.6894]], "relaxed_in": "r²SCAN", "starting_structure": "a calculated one from the Materials Project"}, "ground_state": {"method": "r²SCAN", "program": "our DFT code", "energy_above_hull_meV_per_atom": 0, "magnetic_order_without_4f_moments": "none"}, "notes_on_the_results": {"notes": ["The conductivity would be 10% higher without four-phonon scattering, and 1% lower in the relaxation-time approximation.", "Our own correction for the longest sound waves, which phono3py's mesh samples poorly, gives 11% of the conductivity.", "The grains' walls are taken to scatter every phonon. The conductivity in grains includes 0.21 W/(m K) of tunnelling, which was calculated again with the walls' scattering added to the modes' widths. The values by axis within one grain include tunnelling.", "Tunnelling isn't calculated again for the mean values without four-phonon scattering and with one isotope of each element, but is held at 0.21 W/(m K).", "By the fitted force constants, the lowest optical mode at Γ is 45 cm⁻¹, moving the atoms mostly along b, with 82% of its kinetic energy on Nd (41% on Nd2 and 41% on Nd1) and 18% on S; and the lowest mode of the waves that double the cell, at q = (0, 0, 1/2), is 26 cm⁻¹, moving the atoms mostly along a, with 72% of its kinetic energy on Nd (36% on Nd2 and 36% on Nd1), 15% on S and 13% on P. Under 40 cm⁻¹ the fit can be off by tens of cm⁻¹, and can hide a weak instability. A mode can be low because its atoms are heavy, so these shares needn't show which atom is held most loosely.", "A separate calculation of its harmonic spectrum, by frozen waves, found no imaginary mode at its own wavevectors.", "The remaining notes are on the crystal's structure and ground state.", "Learned potentials relaxed some other structures of this formula and put them higher, and DFT didn't calculate them, so one may still be lower.", "In r²SCAN, a gap as narrow as this crystal's is often half the real one, or less."]}, "run_times": {"this_property": ["Drawing of randomly displaced supercells: 2 s on 4 vCPUs (AMD EPYC).", "Our DFT code, r²SCAN single point, 62 runs: from 34 s (72 atoms, 16 k-points) to 2.3 min (120 atoms, 18 k-points) on 16 vCPUs, summing to 73 min.", "Our DFT code, r²SCAN DFPT permittivity and Born charges with their ground state (24 atoms, 50 k-points, 6×6×6 k-mesh for the field's response in a reduced basis): 6.4 min on 16 vCPUs (AMD EPYC).", "phono3py and FourPhonon, phonon Boltzmann transport with three-phonon scattering and randomly sampled four-phonon processes, after a fit of force constants to given forces (24 atoms, 243 three-phonon q-points): 6.1 min on 16 vCPUs (Intel Xeon).", "Together these used 23 vCPU-hours."]}}